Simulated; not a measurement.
{"formula": "Ba2WO5", "space_group": "Pnma", "property": "surface energy and band edges", "of": {"face": "(1 0 1)", "termination": "2 O, with Ba at 0.19 Å beneath it as cut"}, "method": {"name": "r²SCAN on a slab, with HSE06 for the band edges that are marked so", "program": "dft", "known_error": "In our tests on ten faces, ionisation energies were on average 0.4 eV off in HSE06 and 0.8 in r²SCAN, and up to 1.1 and 1.7 too low (MgO), and seven faces' affinities 0.3 and 0.4 eV off on average, and up to 0.9 and 1.2; the surface energy is untested."}, "notes": ["The band edges are the crystal's own, and leave out the face's states in the gap.", "The cut breaks 20.3 Ba–O (2.71 to 2.99 Å) bonds per nm², for the two new faces together.", "The slab is bare and stoichiometric. A learned potential (PET-OMat) chose its cut and starting positions, from which r²SCAN relaxed it, with its middle held. A reconstruction may have been missed.", "The values leave out spin–orbit coupling.", "The remaining notes are on the crystal's structure and ground state.", "In a wide-gap oxide of Ti, V, Nb, Ta, Mo or W, the gap in r²SCAN is typically 0 to 15% below the measured edge of absorption, by our tests."], "structure": {"cell": {"a": 7.422, "b": 5.736, "c": 11.533}, "sites": [["Ba", "4c", 0.0218, 0.25, 0.2143], ["Ba", "4c", 0.3229, 0.25, 0.9158], ["W", "4c", 0.322, 0.25, 0.5657], ["O", "4a", 0, 0, 0], ["O", "4c", 0.2251, 0.25, 0.4092], ["O", "4c", 0.4734, 0.25, 0.6947], ["O", "8d", 0.1768, 0.0103, 0.6143]], "relaxed_in": "r²SCAN", "starting_structure": "a calculated one from the Materials Project", "slab": {"atoms": 96, "thickness_A": 18.7, "surface_cell": {"a": 5.74, "b": 13.71, "gamma": 90.0}}}, "values": {"surface_energy_J_per_m2": 0.52, "ionisation_energy_eV": 4.91, "electron_affinity_eV": 1.66, "ionisation_energy_hse06_eV": 5.66, "electron_affinity_hse06_eV": 1.39, "gap_at_face_eV": 3.09, "filled_surface_states_above_valence_top_eV": 0.16, "tensile_surface_stress_averaged_over_directions_N_per_m": 0.0, "outer_atoms_move_out_from_slab_middle_A": {"O": -0.05}}, "ground_state": {"method": "r²SCAN", "program": "dft", "energy_above_hull_meV_per_atom": 0, "magnetic_order": "none"}, "run_times": {"this_property": ["The learned potential PET-OMat, first guess at the structure, which DFT may not use (32 atoms): 11 s on 4 vCPUs (AMD EPYC).", "The learned potential PET-OMat, screening and relaxations of candidate slabs, 3 runs (at most 128 atoms): from 2.8 min (1 face) to 10 min (13 faces) on 16 vCPUs (Intel Xeon), summing to 16 min.", "r²SCAN relaxation in a fixed cell, 6 runs (cell with vacuum): from 77 s (32 atoms, 9 k-points, 6 steps) to 14 min (96 atoms, 6 k-points, 9 steps) on 16 vCPUs (AMD EPYC), summing to 41 min.", "r²SCAN single point, 5 runs (32 atoms): from 29 s (36 k-points) to 66 s (12 k-points, cell with vacuum) on 4 vCPUs (AMD EPYC), summing to 3.4 min.", "r²SCAN single point, 7 runs (cell with vacuum): from 25 s (64 atoms, 3 k-points) to 3.0 min (96 atoms, 8 k-points) on 16 vCPUs (AMD EPYC), summing to 9.6 min.", "r²SCAN single point with band energies, 3 runs (cell with vacuum): from 3.7 min (64 atoms, 12 k-points, bands at 22 k-points) to 9.6 min (96 atoms, 8 k-points, bands at 18 k-points) on 16 vCPUs (AMD EPYC), summing to 19 min.", "r²SCAN single point with band energies (32 atoms, 18 k-points, bands at 1 k-point): 23 s on 4 vCPUs (AMD EPYC).", "HSE06 single point with band energies (32 atoms, 18 k-points, bands at 3 k-points): 2.5 min on 16 vCPUs (AMD EPYC).", "HSE06 single point, 3 runs (cell with vacuum): from 4.0 min (32 atoms, 6 k-points) to 41 min (64 atoms, 3 k-points) on 16 vCPUs (AMD EPYC), summing to 78 min.", "Together these used 45 vCPU-hours.", "These runs were for 3 cuts of its faces together."]}}